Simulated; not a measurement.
{"material": "P-3m1 PtSe₂(0001) on Fm-3m ThN(111)", "family": "joints between two conductors", "design": {"substrate": "ThN", "film": "PtSe2", "fit": 1}, "method": "One abrupt interface between two stoichiometric slabs in vacuum, at 0 K, with the film strained to the substrate. Indices are on the axes of each space group's standard setting. Each crystal was relaxed beforehand in r²SCAN+rVV10 in VASP. The learned potential PET-MAD ranked its faces and endings, and with D3 chose the arrangement, and but for magnetic metals and some other magnets set the film's thinning and inner displacements and each slab's far face, which DFT holds as they are. r²SCAN+rVV10 in our DFT code (PAW, 480 eV, dipole correction) relaxed up to 6 Å on each side of the interface, and the same atoms of each slab alone, for up to three pairs of endings. The values are those of the pair with the highest work of separation less the cost of its two cuts, which is the potential's less what the bare slabs gain in DFT.", "check_against_measurements": {"summary": "The works were compared with published values for 30 pairs. The 6 pairs of solid elements, whose values rest on estimated surface energies, were 0.27 J/m² off (root mean square), but the 24 of a metal on a carbide, nitride or boride, mostly measured as liquid drops and then raised by 28% (the median by which the solid metals' calculated surface energies exceed their liquids' measured surface tensions), were 1.3 J/m² too high on average, and their differences hardly beat predicting none (1.15 against 1.26 J/m²). The work functions of 41 faces, nearly all of elements, were 0.31 eV off, and 0.11 eV too low on average. Works between other compounds, and the distance, are unchecked. About a fifth of the library was added after this comparison: most of its magnets, ordered alloys and semimetals, every crystal of over 24 atoms, and those with Pr, Nd or a noble gas.", "properties": {"work of separation": {"bar": "missed, with an error in a change of 1.18 J/m², against a bar of 0.45 and 1.44 for predicting no change", "least_change_taken_as_resolved": "1.45 J/m²"}, "contact potential": {"bar": "missed, with an error in a change of 0.41 eV, against a bar of 0.30 and 0.82 for predicting no change", "least_change_taken_as_resolved": "0.45 eV"}}}, "warnings": ["Nothing tests how far the two crystals would react in time, or whether this interface could be grown. Other faces, endings or oxygen contents can give very different values."], "caution": "Some of these results are doubtful; see the notes after them.", "substrate": {"formula": "ThN", "space_group": "Fm-3m", "lattice_lengths_A": [5.16, 5.16, 5.16], "face": "(111)", "cells_in_the_ending": 1, "outer_planes_before_relaxing": "Th, N at 1.5 Å, Th at 3.0 Å", "on_the_relaxed_bare_face": "each element's outermost atom lies at a depth of 0.0 Å for Th and 1.4 Å for N", "bare_work_function_eV": 3.71}, "film": {"formula": "PtSe2", "space_group": "P-3m1", "lattice_lengths_A": [3.73, 3.73, 5.346], "face": "(0001)", "cells_in_the_ending": 1, "outer_planes_before_relaxing": "Se, Pt at 1.3 Å, Se at 2.6 Å", "on_the_relaxed_bare_face": "each element's outermost atom lies at a depth of 0.0 Å for Se and 1.4 Å for Pt", "note": "The lattice lengths are the unstrained crystal's, and the bare levels the strained film's.", "bare_work_function_eV": 4.94}, "fit": "1 cell of PtSe₂(0001) on 1 of ThN(111), with [2-1-10] along [10-1], in 11.5 Å² and 17 atoms; the film is strained by −2.2% and −2.2% in the plane and +3.6% along its normal", "values": {"work_of_separation_J_per_m2": 2.95, "shortest_distance_across_A": 3.02, "contact_potential_eV": 1.24}, "standard_errors": {"contact_potential_eV": 0.26}, "definitions": {"work_of_separation_J_per_m2": "The energy to part the interface into two relaxed slabs, with the film still strained.", "shortest_distance_across_A": "The shortest distance between an atom of the substrate and one of the film.", "contact_potential_eV": "The film's work function less the substrate's, on the bare faces that join.", "standard_errors": "Rough allowances for tied endings, a field in a slab, charge in r²SCAN's bands or a semimetal's gap on the k-mesh. They aren't statistical, and leave out the method's own error."}, "search": ["the learned potential PET-MAD, with D3's dispersion, relaxed 32 placings of 2 pairs of endings, and has a work of separation of 2.97 J/m² for this one", "ThN ends, before relaxing and in one cell of its face, in Th, N at 1.5 Å, Th at 3.0 Å", "PtSe₂ ends, before relaxing and in one cell of its face, in Se, Pt at 1.3 Å, Se at 2.6 Å"], "other_endings": [], "bonding": "shortest distance across 3.02 Å (Se–Th, the film's atom first); contacts within 1.17 times their covalent radii and 0.7 Å of both atoms' shortest: Se–Th 26.0 per nm² at 3.02 Å, Pt–Th 8.7 per nm² at 3.65 Å", "structure": {"cell_A": [[3.649, 0.0, 0.0], [-1.824, 3.16, 0.0], [0.0, 0.0, 40.32]], "symbols": "N Th N Th N Th N Th Se Pt Se Se Pt Se Se Pt Se", "substrate_atoms": 8, "positions_from_the_learned_potential_A": [[1.82, 1.05, 7.42], [3.65, 0.0, 8.19], [-0.0, 2.11, 10.05], [1.82, 1.05, 11.3], [3.65, 0.0, 12.75], [-0.01, 2.11, 14.27], [1.82, 1.05, 15.74], [1.82, 3.16, 17.13], [1.83, 1.06, 32.9], [0.01, 0.0, 31.54], [0.01, 2.11, 30.21], [1.83, 1.06, 27.44], [0.0, 0.01, 26.08], [0.0, 2.11, 24.73], [1.82, 1.06, 22.13], [3.64, 0.0, 20.77], [-0.0, 2.11, 19.31]], "relaxed_positions_A": [[1.82, 1.05, 7.42], [3.65, 0.0, 8.19], [-0.0, 2.11, 10.05], [1.82, 1.05, 11.3], [3.65, 0.0, 12.74], [-0.0, 2.11, 14.3], [1.82, 1.06, 15.8], [1.82, 3.16, 17.19], [1.83, 1.06, 33.01], [0.0, 0.0, 31.65], [0.0, 2.11, 30.32], [1.82, 1.06, 27.55], [-0.0, 0.0, 26.19], [-0.0, 2.11, 24.84], [1.82, 1.06, 22.17], [3.64, 0.0, 20.85], [-0.0, 2.11, 19.35]], "largest_force_eV_per_A": 0.013}, "notes_on_the_results": {"warnings": ["PtSe₂ has few states at its Fermi level, which its faces, strain or doping can therefore move, and it's calculated without spin–orbit coupling. On this k-mesh its slab shows a gap of 0.52 eV, within which that level is unsure, and the standard errors allow half of it.", "The calculated cell of PtSe₂ differs in shape from its measured one by over 5%, so the fit and the strains may not be the real crystal's."]}, "run_times": ["structure search with the learned potential PET-MAD and D3 (17 atoms): 74 s on 16 vCPUs (Intel Xeon).", "r²SCAN+rVV10 relaxation of a slab in our DFT code, 3 runs (8 to 17 atoms): 20 to 95 s each on 16 vCPUs (Intel Xeon).", "r²SCAN+rVV10 single point of a slab in our DFT code, 3 runs (8 to 17 atoms): 34 to 148 s each on 16 vCPUs (Intel Xeon)."]}